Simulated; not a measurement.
{"formula": "ZrO2", "space_group": "Pbca", "property": "Bader charges", "method": {"name": "r²SCAN, with Bader's analysis of the density", "program": "our DFT code", "known_error": "In our tests on over 100 crystals, our DFT code's and VASP's mean charges of an element differed by 0.01 e in the median, and by about 0.3 e at most, in perchlorates, where our DFT code's match a calculation with all the electrons."}, "notes": ["A Bader charge is not an oxidation state: in a salt it's usually smaller, and in an alloy it also counts how the atoms share the space.", "Our own script averages the atoms' charges, and gives any maximum of the density on a bond between two like atoms of a non-metal or metalloid to those atoms.", "The remaining notes are on the crystal's structure and ground state.", "The gap in r²SCAN is typically 20 to 30% too narrow, by our tests."], "structure": {"cell": {"a": 5.099, "b": 10.092, "c": 5.27}, "sites": [["Zr", "8c", 0.247, 0.1155, 0.0342], ["O", "8c", 0.0022, 0.0222, 0.7388], ["O", "8c", 0.1277, 0.7104, 0.3742]], "relaxed_in": "r²SCAN", "starting_structure": "a calculated one from the Materials Project"}, "values": {"mean_charges_e": {"Zr": 2.69, "O": -1.35}, "mean_basin_volumes_Å3": {"Zr": 9.9, "O": 12.0}}, "ground_state": {"method": "r²SCAN", "program": "our DFT code", "energy_above_hull_meV_per_atom": 13, "magnetic_order": "none"}, "notes_on_the_results": {"notes": ["The remaining notes are on the crystal's structure and ground state.", "The crystal lies 13 meV per atom above another structure of this formula, a measured one (COD 2300296) in space group P2_1/c."]}, "run_times": {"this_property": ["Our DFT code, r²SCAN single point with Bader charges (24 atoms, 144 k-points): 57 s on 4 vCPUs (Intel Xeon)."]}}